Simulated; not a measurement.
{"material": "amorphous SiO₂/largely crystalline HfO₂ with an oxide layer of 75% Sn and 25% Li", "family": "dipole layers between amorphous silica and largely crystalline hafnia", "design": {"dopant": "Sn", "codopant": "Li", "share": 25}, "added_cations_1e14_per_cm2": {"Li": 1.81, "Sn": 5.44}, "method": "Learned potentials made this structure. NEP89 quenched the two films, and PET-MAD relaxed them, and then, with every mass set to 25 u, melted the middle of the stack at 5000 K, held it at 3200 K for 4.5 ps, cooled it to 1400 K in 9 ps and then to 100 K, and relaxed it. r²SCAN at 500 eV (PAW, Γ point, dipole correction) then relaxed it for up to 12 steps, towards 0.12 eV/Å. Atoms tagged 0 stayed where the potentials put them, and those tagged 2 moved as one body. The undoped stacks' and crystalline oxides' values were calculated beforehand in the DFT code, with the same PAW files. A threshold shift is the vacuum step of a blank, which is the same stack with a layer of HfO₂, less this stack's.", "check_against_measurements": "This method missed its check: for six elements, differences between mean shifts were 0.32 V off, where 0.25 was allowed and predicting no change gives 0.44. That supports a large change's direction, and not its size. The other quantities are unchecked. No measured shift was compared for Li. No measured shift was compared for Sn.", "limits": "There is no silicon channel, gate metal or fixed charge, and the layer was put at the interface by hand. The potentials have no explicit long-range electrostatics. PET-MAD's energies favour large dipoles more than r²SCAN's do, so it probably exaggerates differences between layers. The slab's free faces can set its gap. The melt's height is fixed by an assumed volume for each oxide, which the added thickness mostly repeats.", "note": "This is one small glass. Its step scatters from glass to glass by 0.6 to 1.2 V, depending on the layer, so only the mean of many is a prediction. A state's shares are as the DFT code divides it among the atoms, and another division would give other shares.", "zero_of_the_shifts": "The blank only adds HfO₂ to HfO₂, which should shift nothing, yet its vacuum step lies 0.26 ± 0.05 V from that of the stack with no layer, for an unknown cause. So the zero of these shifts is unsure by about that much, and those from the blank were mostly more negative than the measured ones.", "threshold_shift_of_all_cells_V": {"mean": -0.307, "standard_error": 0.076, "cells": 122, "mean_from_the_stack_with_no_layer": -0.059}, "r2SCAN": {"vacuum_step_hafnia_less_silica_eV": -2.239, "slab_gap_eV": 3.137, "highest_filled_state_shares": {"Si": 0.03, "O": 0.96, "Hf": 0.01, "Li": 0.0, "Sn": 0.0}, "lowest_empty_state_shares": {"Si": 0.03, "O": 0.59, "Hf": 0.05, "Li": 0.0, "Sn": 0.32}, "threshold_shift_V": 1.277, "largest_force_left_eV_per_angstrom": 0.086, "dopants": {"Li": {"effective_coordination_number": 3.38, "oxygen_bond_angstrom": 2.022, "share_of_its_oxygens_on_Si": 0.57, "share_of_its_oxygens_on_Hf": 0.43}, "Sn": {"effective_coordination_number": 4.58, "oxygen_bond_angstrom": 2.006, "share_of_its_oxygens_on_Si": 0.62, "share_of_its_oxygens_on_Hf": 0.42}}, "Si_O_Si_bridges": 36, "oxygens_on_one_Si": 24, "O_O_bonds": 0}, "structure_from_the_learned_potentials": {"cell_angstrom": [10.5, 10.5, 29.0], "elements": "Si O Si O O Si Si O Si O O O O Si O Si O O O O Si O Si O O Si Si Si O O O O Si O O Si O O O Si O O O Si O Si O O O O O O O Si Si O O O O O O O Si Si Si O Si O O Si O O Hf Hf Hf Hf Hf O O O Hf Hf O Hf Hf O O O O O O Hf O O O O O O Hf Hf O Hf O O O O O O Hf O O O Hf O Hf O Hf Hf O O O O O Hf O Hf O O O O O Hf Hf O Hf Hf O O O O O O O O Li O Sn Li O O Sn O O O Sn Sn O O O O Sn O O Sn O", "tags": "111100101001000000000101111000010101001010100010101100110001111111110011222122222111221121121212111112121112121222121121221212121221122121112122111111111111111111111", "positions_angstrom": [[6.916, 4.737, 9.164], [5.093, 7.707, 13.753], [9.754, 1.08, 11.137], [3.46, 1.802, 14.123], [0.617, 8.298, 5.832], [5.634, 7.336, 8.513], [6.244, 8.646, 14.473], [6.863, 6.361, 8.963], [10.015, 2.27, 15.552], [8.092, 10.269, 7.909], [0.619, 5.64, 5.968], [5.028, 8.2, 9.751], [3.835, 1.949, 5.342], [0.667, 4.243, 6.798], [4.625, 6.351, 7.687], [8.202, 0.136, 6.314], [4.425, 3.103, 7.584], [7.179, 9.641, 5.502], [0.771, 4.534, 8.397], [8.822, 2.155, 8.543], [4.677, 1.736, 8.422], [7.954, 4.236, 10.268], [8.435, 2.931, 7.176], [2.834, 9.748, 9.742], [7.181, 4.485, 15.809], [3.53, 7.921, 13.234], [4.551, 3.311, 10.736], [1.352, 7.004, 6.428], [7.817, 1.752, 6.191], [5.42, 7.312, 5.341], [9.778, 3.491, 6.476], [0.627, 8.4, 10.154], [3.579, 0.453, 5.985], [5.313, 4.848, 14.248], [2.006, 3.444, 6.366], [4.065, 9.166, 10.676], [9.753, 10.49, 5.834], [1.272, 7.04, 8.062], [4.76, 10.285, 11.626], [5.799, 8.831, 5.907], [0.226, 9.001, 14.667], [2.869, 7.014, 5.88], [3.267, 4.215, 11.146], [7.788, 0.97, 8.957], [6.238, 1.427, 8.746], [0.658, 9.84, 6.33], [9.667, 6.282, 9.657], [2.009, 0.063, 5.775], [1.562, 5.921, 10.509], [0.725, 9.852, 7.939], [8.29, 0.665, 10.463], [5.33, 2.639, 11.929], [3.978, 0.544, 7.563], [3.627, 3.347, 6.188], [9.462, 4.712, 13.661], [0.494, 0.427, 10.323], [5.976, 8.555, 7.5], [4.214, 4.76, 5.589], [7.401, 4.099, 7.699], [2.64, 6.61, 13.593], [10.368, 5.007, 12.302], [3.93, 2.098, 9.803], [6.712, 3.96, 14.262], [0.641, 6.912, 9.563], [2.423, 2.802, 14.856], [6.368, 7.752, 15.904], [1.219, 9.757, 9.507], [9.929, 5.87, 14.718], [4.566, 9.791, 5.424], [4.319, 6.324, 6.084], [10.13, 2.655, 11.103], [3.412, 8.024, 11.64], [6.837, 4.358, 22.128], [9.424, 2.605, 23.226], [4.174, 9.607, 23.219], [2.67, 4.466, 17.966], [9.426, 9.604, 23.224], [8.278, 0.858, 23.652], [5.428, 6.106, 21.643], [2.706, 6.107, 21.839], [1.59, 4.358, 22.13], [5.33, 5.919, 19.525], [3.813, 6.091, 16.964], [7.702, 7.814, 17.836], [9.424, 6.103, 23.226], [5.468, 4.36, 23.602], [3.098, 0.356, 16.469], [1.135, 6.047, 17.784], [0.218, 7.86, 23.592], [1.331, 4.467, 19.901], [7.864, 4.69, 13.328], [1.591, 7.858, 22.122], [1.737, 2.533, 18.258], [8.276, 4.358, 23.654], [6.699, 0.857, 20.084], [0.217, 4.353, 23.6], [9.021, 8.445, 16.495], [1.416, 0.771, 20.059], [2.503, 7.731, 18.24], [10.436, 7.127, 16.111], [4.372, 4.01, 18.877], [6.84, 7.852, 22.124], [1.84, 3.866, 13.806], [2.703, 2.61, 21.842], [7.022, 2.633, 18.013], [6.899, 9.637, 18.023], [3.043, 9.322, 13.88], [0.179, 2.6, 21.644], [5.723, 2.596, 19.492], [7.958, 6.104, 21.832], [9.18, 7.996, 19.335], [5.425, 2.616, 21.643], [6.841, 0.858, 22.124], [2.703, 9.608, 21.831], [0.125, 2.581, 19.471], [5.467, 0.859, 23.591], [8.124, 4.225, 17.605], [5.56, 9.77, 19.464], [8.277, 7.85, 23.652], [9.16, 6.117, 17.594], [7.953, 2.609, 21.837], [3.027, 7.861, 23.649], [9.335, 4.215, 19.364], [4.174, 2.609, 23.229], [1.225, 7.79, 19.916], [1.588, 0.857, 22.125], [9.501, 0.905, 19.142], [3.027, 0.856, 23.65], [3.774, 9.18, 18.711], [0.176, 9.609, 21.638], [5.468, 7.858, 23.595], [10.378, 9.646, 19.562], [5.083, 1.138, 13.24], [3.027, 4.361, 23.659], [4.176, 6.108, 23.228], [10.396, 6.024, 19.443], [5.426, 9.603, 21.636], [6.304, 7.782, 19.829], [6.532, 5.971, 17.821], [6.619, 4.403, 20.064], [0.183, 6.103, 21.645], [2.921, 3.585, 16.19], [0.217, 0.852, 23.598], [7.95, 9.605, 21.842], [2.522, 4.755, 9.331], [5.837, 10.185, 14.5], [9.896, 4.403, 10.24], [7.917, 0.861, 17.957], [6.496, 2.385, 14.172], [9.698, 3.063, 16.961], [5.448, 5.927, 15.904], [5.467, 4.249, 9.743], [9.116, 0.908, 15.597], [3.432, 6.363, 19.363], [1.917, 9.77, 15.396], [2.612, 0.635, 18.358], [9.657, 3.252, 14.337], [1.091, 1.81, 15.312], [1.166, 9.639, 18.041], [4.383, 1.101, 19.115], [9.078, 10.0, 14.212], [7.752, 8.622, 13.811], [1.857, 7.93, 16.274], [2.019, 5.188, 12.373], [9.673, 0.514, 12.655]]}, "structure_after_r2SCAN": {"cell_angstrom": [10.5, 10.5, 29.0], "elements": "Si O Si O O Si Si O Si O O O O Si O Si O O O O Si O Si O O Si Si Si O O O O Si O O Si O O O Si O O O Si O Si O O O O O O O Si Si O O O O O O O Si Si Si O Si O O Si O O Hf Hf Hf Hf Hf O O O Hf Hf O Hf Hf O O O O O O Hf O O O O O O Hf Hf O Hf O O O O O O Hf O O O Hf O Hf O Hf Hf O O O O O Hf O Hf O O O O O Hf Hf O Hf Hf O O O O O O O O Li O Sn Li O O Sn O O O Sn Sn O O O O Sn O O Sn O", "tags": "111100101001000000000101111000010101001010100010101100110001111111110011222122222111221121121212111112121112121222121121221212121221122121112122111111111111111111111", "positions_angstrom": [[6.923, 4.739, 9.153], [5.219, 7.566, 13.528], [9.744, 1.049, 11.126], [3.553, 1.723, 14.002], [0.617, 8.298, 5.832], [5.634, 7.336, 8.513], [6.373, 8.512, 14.231], [6.863, 6.361, 8.963], [10.118, 2.156, 15.46], [8.092, 10.269, 7.909], [0.619, 5.64, 5.968], [5.027, 8.184, 9.737], [3.835, 1.949, 5.342], [0.667, 4.243, 6.798], [4.625, 6.351, 7.687], [8.202, 0.136, 6.314], [4.425, 3.103, 7.584], [7.179, 9.641, 5.502], [0.771, 4.534, 8.397], [8.822, 2.155, 8.543], [4.677, 1.736, 8.422], [7.971, 4.236, 10.239], [8.435, 2.931, 7.176], [2.817, 9.742, 9.708], [7.28, 4.35, 15.589], [3.626, 7.813, 13.121], [4.582, 3.287, 10.709], [1.352, 7.004, 6.428], [7.817, 1.752, 6.191], [5.42, 7.312, 5.341], [9.778, 3.491, 6.476], [0.582, 8.422, 10.149], [3.579, 0.453, 5.985], [5.421, 4.663, 14.004], [2.006, 3.444, 6.366], [4.046, 9.148, 10.616], [9.753, 10.49, 5.834], [1.272, 7.04, 8.062], [4.79, 10.248, 11.543], [5.799, 8.831, 5.907], [0.361, 8.876, 14.443], [2.869, 7.014, 5.88], [3.307, 4.206, 11.072], [7.788, 0.97, 8.957], [6.238, 1.427, 8.746], [0.658, 9.84, 6.33], [9.711, 6.248, 9.682], [2.009, 0.063, 5.775], [1.688, 6.018, 10.463], [0.725, 9.852, 7.939], [8.282, 0.631, 10.457], [5.379, 2.618, 11.899], [3.978, 0.544, 7.563], [3.627, 3.347, 6.188], [9.548, 4.562, 13.479], [0.503, 0.452, 10.301], [5.976, 8.555, 7.5], [4.214, 4.76, 5.589], [7.401, 4.099, 7.699], [2.768, 6.492, 13.516], [10.454, 4.912, 12.146], [3.946, 2.064, 9.81], [6.831, 3.775, 14.052], [0.657, 6.927, 9.57], [2.482, 2.726, 14.663], [6.521, 7.59, 15.644], [1.202, 9.761, 9.496], [10.008, 5.768, 14.483], [4.566, 9.791, 5.424], [4.319, 6.324, 6.084], [10.062, 2.628, 11.102], [3.384, 7.999, 11.559], [6.877, 4.18, 21.76], [9.465, 2.427, 22.858], [4.214, 9.43, 22.851], [2.708, 4.303, 17.779], [9.467, 9.427, 22.856], [8.318, 0.681, 23.284], [5.468, 5.928, 21.275], [2.746, 5.929, 21.47], [1.631, 4.18, 21.762], [5.346, 5.745, 19.112], [4.152, 6.068, 16.915], [7.79, 7.674, 17.523], [9.464, 5.926, 22.857], [5.508, 4.183, 23.234], [3.258, 0.231, 16.234], [1.226, 5.893, 17.466], [0.258, 7.682, 23.224], [1.377, 4.286, 19.555], [7.967, 4.504, 13.111], [1.631, 7.68, 21.754], [1.861, 2.367, 17.988], [8.316, 4.18, 23.286], [6.779, 0.676, 19.737], [0.257, 4.176, 23.232], [9.136, 8.356, 16.205], [1.456, 0.576, 19.7], [2.645, 7.527, 17.935], [10.563, 6.998, 15.841], [4.468, 3.818, 18.552], [6.88, 7.675, 21.756], [1.865, 3.733, 13.586], [2.744, 2.432, 21.474], [7.117, 2.437, 17.661], [6.988, 9.489, 17.667], [3.232, 9.211, 13.817], [0.219, 2.422, 21.276], [5.817, 2.399, 19.136], [7.998, 5.926, 21.464], [9.253, 7.839, 19.046], [5.465, 2.438, 21.275], [6.881, 0.68, 21.756], [2.744, 9.431, 21.463], [0.125, 2.43, 19.04], [5.507, 0.682, 23.223], [8.1, 4.136, 17.495], [5.653, 9.602, 19.112], [8.318, 7.673, 23.284], [9.264, 5.991, 17.297], [7.993, 2.432, 21.469], [3.067, 7.684, 23.281], [9.385, 4.116, 19.147], [4.214, 2.432, 22.86], [1.302, 7.656, 19.558], [1.628, 0.68, 21.756], [9.55, 0.723, 18.793], [3.067, 0.678, 23.282], [3.838, 9.013, 18.438], [0.216, 9.431, 21.27], [5.508, 7.68, 23.227], [10.451, 9.492, 19.185], [5.172, 1.041, 13.132], [3.067, 4.183, 23.291], [4.216, 5.93, 22.86], [10.46, 5.907, 19.113], [5.467, 9.426, 21.268], [6.358, 7.613, 19.462], [6.692, 5.809, 17.534], [6.723, 4.245, 19.641], [0.223, 5.925, 21.277], [2.972, 3.602, 15.943], [0.258, 0.675, 23.23], [7.99, 9.427, 21.474], [2.635, 4.89, 9.283], [5.978, 10.048, 14.343], [9.907, 4.329, 10.119], [8.052, 0.696, 17.343], [6.657, 2.193, 14.045], [9.837, 2.911, 16.911], [5.6, 5.779, 15.606], [5.486, 4.233, 9.723], [9.225, 0.782, 15.532], [3.402, 6.091, 19.113], [2.011, 9.635, 15.254], [2.7, 0.475, 18.082], [9.727, 3.166, 14.286], [1.187, 1.722, 15.181], [1.231, 9.51, 17.622], [4.465, 0.92, 18.835], [9.155, 9.849, 14.14], [7.871, 8.491, 13.564], [2.023, 7.73, 15.992], [2.048, 5.156, 12.257], [9.692, 0.471, 12.642]]}, "run_times": ["melt and quench of 2 cells with the learned potential PET-MAD, 64 runs (165 atoms): 2,043 to 7,352 s each on 4 vCPUs (AMD EPYC, Intel Xeon).", "r²SCAN relaxation, 126 runs (165 atoms): 115 to 735 s each on 16 vCPUs (AMD EPYC, Intel Xeon).", "HSE06 single point, 3 runs (165 atoms): 440 to 572 s each on 16 vCPUs (AMD EPYC)."]}